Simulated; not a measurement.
{"formula": "RbAu2Tl2", "space_group": "C2/m", "property": "electric field gradients and quadrupole couplings", "method": {"name": "r²SCAN", "program": "dft", "known_error": "These runs use's own PAW data, which differ from the ground state's."}, "notes": ["The gradients are for atoms at rest. Vzz is the tensor's principal value of largest size. A coupling is the size of eQVzz/h, for the isotope's tabulated quadrupole moment Q (Stone, IAEA, INDC(NDS)-0833, 2021).", "Spin–orbit coupling is left out, which can move the gradients at and beside Au and Tl. In our tests it moved some heavy elements' by next to nothing, and Bi's in Bi₂Se₃ by over half.", "We haven't compared a gradient at Tl with measurement, so the known error doesn't cover it."], "caution": "Some of these results are doubtful; see the notes after them.", "structure": {"cell": {"a": 12.175, "b": 4.72, "c": 5.466, "beta": 108.26}, "sites": [["Rb", "2a", 0, 0, 0], ["Au", "4i", 0.2562, 0, 0.8555], ["Tl", "4i", 0.3545, 0, 0.4312]], "relaxed_in": "r²SCAN", "starting_structure": "a guess, made by putting other elements into another crystal's structure, and relaxing or resizing it with learned potentials"}, "values": {"sites": {"Rb": {"Vzz_1e21_V_per_m2": -4.67, "asymmetry": 0.48, "isotope": "87Rb", "quadrupole_coupling_size_MHz": 15.1, "highest_NQR_line_MHz": 7.81}, "Au": {"Vzz_1e21_V_per_m2": 21.1, "asymmetry": 0.19, "Vzz_axis": "at 88° to its shortest bond (to Au)", "isotope": "197Au", "quadrupole_coupling_size_MHz": 279, "highest_NQR_line_MHz": 140}, "Tl": {"Vzz_1e21_V_per_m2": -9.33, "asymmetry": 0.25}}}, "ground_state": {"method": "r²SCAN", "program": "dft", "energy_above_hull_meV_per_atom": 0, "magnetic_order": "none"}, "notes_on_the_results": {"notes": ["By Löwdin's projections in the DFT code, Au's d orbitals hold 9.75 electrons, and dxy + dx²−y² − (dxz + dyz)/2 − dz² is −0.05, with z along the axis of Vzz. These counts move charge from anions to cations, so they compare only between sites with like neighbours, and to about 0.03 electron. A positive imbalance makes Vzz more positive, but uneven p orbitals, which aren't counted, often outweigh it.", "The gradient at Au is less sure than the known error says. Those of linear gold(I) were 11 to 38% too small, and those of square-planar gold(III) up to 1.9 mm/s off, most of all where the measured one is near zero.", "At Rb and Tl, a coarser mesh of k-points may change the gradient by up to a quarter, or by 0.04 × 10²¹ V/m² where it is small.", "The remaining notes are on the crystal's structure and ground state.", "Learned potentials relaxed some other structures of this formula and put them higher, and DFT didn't calculate them, so one may still be lower."]}, "run_times": {"this_property": ["r²SCAN single point with electric field gradients (5 atoms, 2,808 k-points): 3.7 min on 4 vCPUs (Intel Xeon).", "r²SCAN single point with electric field gradients on a coarser k-mesh as a check (5 atoms, 1,350 k-points): 65 s on 4 vCPUs (Intel Xeon).", "r²SCAN single point (5 atoms, 588 k-points): 12 s on 4 vCPUs (AMD EPYC).", "Together these used 20 vCPU-minutes."]}}